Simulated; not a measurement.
{"formula": "MgZrAgIn", "space_group": "Pmmm", "property": "orbital make-up of the electronic states", "method": {"name": "r²SCAN, with Löwdin's projections of the states", "program": "our DFT code", "known_error": "In our tests on 61 crystals, our DFT code and VASP agreed within 0.05 eV on a centre and 1 point on a share nine times in ten, but another choice of orbitals often changes a share by 10 to 60% of itself, and typically moves a centre by 0.1 eV, or by 0.3 for an early metal's d and 0.7 for a metal's p."}, "notes": ["Our DFT code projects the states on free atoms' orbitals, made orthogonal by Löwdin's method, and our own script averages over energy, so counts and shares are approximate.", "A shell's centre is the mean energy of the middle 80% of its filled states, over all its element's atoms, and its marks are the means around their 10% and 90% points. Its count includes its share of the bonds, so a formally empty shell has one too.", "Energies are from the Fermi level, and states are counted down to −12 eV, or −17 for Zr 4d, In 5s and In 5p. A shell may have gaps between its marks, so its centre is a mean and needn't be a level. Weight in a distant band can pull a mark far out, and the centre too.", "Densities of states are of both spins, and are converged to about 5%, except beside narrow peaks and in dips. Those at the Fermi level are averaged over about 0.1 eV, so beside a steep edge they take in its tail.", "The rest of the states lies in shells that aren't named, such as most elements' outer s, or in no orbital, as between the atoms. Most metals' empty p shells aren't projected on, so their neighbours' counts and shares take in part of that weight.", "These states are calculated without spin–orbit coupling, which would split In 5p."], "structure": {"cell": {"a": 4.072, "b": 4.359, "c": 4.635}, "sites": [["Mg", "1a", 0, 0, 0], ["Zr", "1g", 0, 0.5, 0.5], ["Ag", "1f", 0.5, 0.5, 0], ["In", "1d", 0.5, 0, 0.5]], "relaxed_in": "r²SCAN", "starting_structure": "a calculated one from the Alexandria database"}, "values": {"filled_shells": {"Zr 4d": {"electrons_per_atom": 3.3, "centre_eV": -1.43, "lower_mark_eV": -4.9, "upper_mark_eV": -0.2}, "Ag 4d": {"electrons_per_atom": 9.8, "centre_eV": -4.9, "lower_mark_eV": -5.3, "upper_mark_eV": -4.1}, "In 5s": {"electrons_per_atom": 1.3, "centre_eV": -5.68, "lower_mark_eV": -7.4, "upper_mark_eV": -2.4}, "In 5p": {"electrons_per_atom": 2.8, "centre_eV": -2.33, "lower_mark_eV": -5.3, "upper_mark_eV": -0.5}}, "states_at_the_fermi_level_per_eV_per_atom": 0.55, "mean_states_per_eV_per_atom_in_ranges_from_the_fermi_level": {"−1.5 to 0 eV": 0.7, "−0.3 to 0 eV": 0.67, "0 to 0.3 eV": 0.45, "0 to 1.5 eV": 0.4}, "shares_at_the_fermi_level_percent": {"Zr 4d": 65, "In 5p": 14, "Ag 4d": 4, "In 5s": 1, "the rest": 16}, "states_at_the_fermi_level_per_eV_per_atom_of_its_element": {"Zr 4d": 1.42, "Ag 4d": 0.094, "In 5s": 0.011, "In 5p": 0.31}}, "ground_state": {"method": "r²SCAN", "program": "our DFT code", "energy_above_hull_meV_per_atom": 105, "magnetic_order": "none"}, "notes_on_the_results": {"notes": ["Within 1.5 eV of the Fermi level the density of states, per eV and atom and averaged over about 0.1 eV, is highest (0.75) at −1.10 eV. It stays above half of that from −1.73 to +1.08 eV, which reaches beyond those 1.5 eV. Within 1.5 eV of the Fermi level it is lowest (0.25) at +1.30 eV."]}, "run_times": {"this_property": ["Our DFT code, r²SCAN single point with density of states (4 atoms, 576 k-points, 3,360-point k-mesh for the density of states): 55 s on 4 vCPUs (Intel Xeon)."]}}